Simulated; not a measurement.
{"formula": "AgCuPO4", "space_group": "Pbca", "property": "electric field gradients and quadrupole couplings", "method": {"name": "r²SCAN+U (U = 3 eV on Cu)", "program": "dft", "known_error": "In our tests on 74 crystals, none a known magnet or with a U, 83 quadrupole couplings lay typically 10% from the measured ones, but small ones can be far off, and in four salts with nearly degenerate d orbitals Fe's Mössbauer splittings were mostly 1.6 to 3 times too large."}, "notes": ["The gradients are for atoms at rest. Vzz is the tensor's principal value of largest size. A coupling is the size of eQVzz/h, for the isotope's tabulated quadrupole moment Q (Stone, IAEA, INDC(NDS)-0833, 2021). A site's number counts its element's sites in the structure's order.", "The gradients are those of the magnetic state, whose order, uneven filling of the orbitals or slight distortion can give a site a gradient or an asymmetry that the structure's symmetry forbids. Where it makes a site's atoms differ, the largest is given. An NQR line leaves out the hyperfine field of that order, which would split it.", "The remaining notes are on the crystal's structure and ground state.", "In our tests on ten oxides and oxychlorides of divalent Cu, the gap in r²SCAN with a U missed measured ones by 0.4 eV on average, and was from 1.0 too narrow to 0.4 too wide.", "r²SCAN+U can choose the wrong magnetic order, or give one to a crystal that really has none.", "Where Cu is beyond divalent, the gap and the moments can be false: r²SCAN with a U gave both to LaCuO₃, whose films are paramagnetic metals (Wang et al., arXiv:2504.07369, 2025)."], "caution": "The crystal's structure or ground state is in some doubt; see the notes after the results.", "values": {"sites": {"Ag": {"Vzz_1e21_V_per_m2": 6.92, "asymmetry": 0.71}, "Cu": {"Vzz_1e21_V_per_m2": 20.1, "asymmetry": 0.49, "Vzz_axis": "towards a neighbouring O", "isotope": "63Cu", "quadrupole_coupling_size_MHz": 107, "highest_NQR_line_MHz": 55.7}, "P": {"Vzz_1e21_V_per_m2": -2.09, "asymmetry": 0.33}, "O1": {"Vzz_1e21_V_per_m2": 9.16, "asymmetry": 0.66, "isotope": "17O", "quadrupole_coupling_size_MHz": 5.67, "highest_NQR_line_MHz": 1.59}, "O2": {"Vzz_1e21_V_per_m2": 9.27, "asymmetry": 0.71, "isotope": "17O", "quadrupole_coupling_size_MHz": 5.74, "highest_NQR_line_MHz": 1.59}, "O3": {"Vzz_1e21_V_per_m2": 7.6, "asymmetry": 0.63, "isotope": "17O", "quadrupole_coupling_size_MHz": 4.71, "highest_NQR_line_MHz": 1.32}, "O4": {"Vzz_1e21_V_per_m2": 9.28, "asymmetry": 0.78, "isotope": "17O", "quadrupole_coupling_size_MHz": 5.75, "highest_NQR_line_MHz": 1.58}}}, "structure": {"cell": {"a": 5.631, "b": 7.573, "c": 15.844}, "sites": [["Ag", "8c", 0.1381, 0.1749, 0.217], ["Cu", "8c", 0.111, 0.6791, 0.5247], ["P", "8c", 0.0973, 0.5213, 0.8894], ["O", "8c", 0.0405, 0.655, 0.1126], ["O", "8c", 0.0517, 0.1654, 0.5645], ["O", "8c", 0.142, 0.5804, 0.7987], ["O", "8c", 0.166, 0.501, 0.4387]], "relaxed_in": "r²SCAN+U (U = 3 eV on Cu)", "starting_structure": "a measured one from the Crystallography Open Database"}, "ground_state": {"method": "r²SCAN+U", "program": "dft", "energy_above_hull_meV_per_atom": 5, "magnetic_order": "antiferromagnetic"}, "notes_on_the_results": {"notes": ["By Löwdin's projections, Cu's d orbitals hold 9.24 electrons, and dxy + dx²−y² − (dxz + dyz)/2 − dz² is +0.67, with z along the axis of Vzz. These counts move charge from anions to cations, so they compare only between sites with like neighbours, and to about 0.03 electron. A positive imbalance makes Vzz more positive, but uneven p orbitals, which aren't counted, often outweigh it.", "The remaining notes are on the crystal's structure and ground state.", "The electrons with a U may settle in several states, and this is the lowest that a search found in this cell."]}, "run_times": {"this_property": ["r²SCAN+U single point with electric field gradients (56 atoms, 60 k-points, spin-polarised): 3.4 min on 16 vCPUs (AMD EPYC).", "r²SCAN+U single point (56 atoms, 60 k-points, spin-polarised): 3.9 min on 16 vCPUs (AMD EPYC).", "Together these used 1.9 vCPU-hours."]}}